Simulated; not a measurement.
{"formula": "SrCuSF", "space_group": "P4/nmm", "property": "point defect", "of": {"defect": "Sr vacancy"}, "method": {"name": "r²SCAN supercell at one k-point, searched from several starting structures in PBEsol, corrected for its size, and set against HSE06's band edges", "program": "VASP 6.6.1, with our DFT code for the band edges and the permittivity, and pydefect 0.10.1 for the correction", "known_error": "This sort of defect wasn't checked systematically, but donors' levels deeper than 0.1 eV were 0.4 eV from measured ones on average, and anion vacancies' 0.6 eV; formation energies were 0.5 eV off for Schottky and Frenkel pairs, nearly all in halides, and a like calculation of neutral oxygen vacancies was 0.8 eV off."}, "notes": ["Charges from +2 to −2 were calculated, in a supercell of 64 atoms whose images lie 11.1 Å apart. There, at one mean-value k-point, away from Γ, VASP relaxed 13 defect structures with PBEsol, and then, with r²SCAN, the best at each charge that the defect held. A relaxation stops, often at its first step in the second functional, once it is predicted to gain under 4 meV more in the first or 8 meV in the second, and that gain is counted. One that runs out of steps may have up to 50 meV left. The size correction (after Kumagai and Oba) uses a static permittivity of 10.9 to 13.3 by axis.", "At a charge of 0 or above, the vacancy's holes can bond the anions around it in many ways. So further starting structures brought those anions together, or moved one towards the empty site. The most promising new structures, if any, were also relaxed in r²SCAN, and count where it finds them clearly lower. A still lower one isn't ruled out.", "The remaining notes are on the crystal's structure and ground state.", "r²SCAN puts Cu's and Ag's filled d levels too high, so such a compound's gap is typically 0.6 to 1.1 eV too narrow, and can close."], "caution": "Some of these results are doubtful; see the notes after them.", "values": {"host_band_gap_eV": 2.87, "stable_charges": [-1, -2], "further_charges_may_be_stable": true, "transition_levels": [{"charges": "-1/-2", "above_valence_band_eV": null, "below_conduction_band_eV": null}], "formation_energy_with_fermi_level_at_valence_band_top_eV": {"-1": null, "-2": 2.94}, "formation_energy_with_fermi_level_in_mid_gap_eV": 0.07, "growth_for_these_energies": {"favours_the_defect": "most", "chemical_potentials_from_elements_at_0_K_eV": {"Sr": -4.59}, "in_equilibrium_with": ["solid SrF₂ from the Materials Project", "solid CuS from the Materials Project"]}, "opposite_growth": {"chemical_potentials_from_elements_at_0_K_eV": {"Sr": -4.13}, "in_equilibrium_with": ["elemental Cu", "solid SrF₂ from the Materials Project", "solid SrS from the Materials Project"], "adds_to_formation_energy_eV": 0.46}}, "structure": {"origin_choice": 2, "cell": {"a": 3.935, "c": 8.664}, "sites": [["Sr", "2c", 0.25, 0.25, 0.3308], ["Cu", "2a", 0.75, 0.25, 0], ["S", "2c", 0.25, 0.25, 0.8396], ["F", "2b", 0.75, 0.25, 0.5]], "relaxed_in": "r²SCAN", "starting_structure": "a calculated one from the Materials Project"}, "ground_state": {"method": "r²SCAN", "program": "our DFT code", "energy_above_hull_meV_per_atom": 0, "magnetic_order": "none"}, "notes_on_the_results": {"notes": ["Aligned by the mean electrostatic potential, HSE06's valence-band top lies 0.71 eV below r²SCAN's, and its conduction-band bottom 0.10 eV above r²SCAN's, whose gap is 2.06 eV with the supercell's settings. Unless it is said below, a deep level stays put while those edges move, so its depth changes by that edge's shift.", "The level (−1/−2) isn't settled: at a charge of −1, no state was found that holds its hole, but with a calculated band mass of 1.6 free-electron masses that would be bound too tightly for a hydrogen-like model. It isn't known whether the defect can turn positive.", "At a charge of −2, its 4 nearest F (at first 2.45 Å away) move about 0.2 Å outwards.", "These further numbers aren't settled. With a calculated band mass of 1.6 free-electron masses, a hydrogen-like model would bind the hole at a charge of −1 by roughly 0.54 eV, though it doesn't hold for so tight an orbit.", "Whether a charge more positive than −1 is stable isn't known, since that turns on an energy that this method can't give.", "These numbers aren't settled, and are only for information. With the Fermi level at the valence-band top, the formation energy came out at 2.55 eV or less at a charge of 0 and 2.69 eV or less at −1. A bound isn't a run's energy, but that of the next charge with a weakly bound carrier added.", "F₂ is taken as no richer than at 1000 K and 1 bar, and all else is at 0 K. With the Fermi level less than 1.40 eV below the conduction-band bottom its energy is below zero, so it would form until it had pushed the Fermi level back.", "HSE06 often makes so wide a gap too narrow, by a few tenths of an eV or, in the widest, by over 2 eV, so levels may lie further from one edge or both than is given, and one just inside the true gap may be missed. The edges' error also passes into the formation energies of charged states, and of those with a shallow or localised carrier."]}, "run_times": {"this_property": ["Our DFT code, r²SCAN single point (8 atoms, 64 k-points): 7 s on 4 vCPUs (AMD EPYC).", "Our DFT code, HSE06 single point (8 atoms, 64 k-points): 14 s on 16 vCPUs (AMD EPYC).", "Our DFT code, r²SCAN single point with band energies (8 atoms, 128 k-points, bands at 4 k-points): 9 s on 4 vCPUs (AMD EPYC).", "Our DFT code, r²SCAN DFPT Γ-point phonons, permittivity and Born charges with their ground state (8 atoms, 100 k-points, further k-points of its own for the field's response): 30 s on 16 vCPUs (AMD EPYC).", "pydefect, finite-size charge corrections, 6 runs: 2 to 3 s each on 4 vCPUs, summing to 13 s.", "Its runs, timed or not, include those on the perfect crystal, and any on an element, but not those behind its hull of competing phases."]}}